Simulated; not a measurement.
{"formula": "TiVMn2As4", "space_group": "P2/m", "property": "plasma frequency and Fermi velocity", "method": {"name": "r²SCAN", "program": "The DFT code and BoltzTraP2 26.3.1", "known_error": "In our tests on 28 metals, its plasma frequencies missed the measured ones by 13% in the median and were mostly too high, most of all in the magnets Fe and FeSn, at 1.7 and 2.6 times the measured."}, "notes": ["BoltzTraP2 interpolated the bands from 392 irreducible k-points. The sums over the Fermi surface are at 300 K, without spin–orbit coupling. The plasma frequency is Drude's, unscreened. All electrons are taken to have one mean free path λ, which isn't calculated. Correlations that make electrons heavier are left out.", "These are the figures of the magnetic order that is given, and can change much with that order.", "The remaining notes are on the crystal's structure and ground state.", "r²SCAN can give a metal moments that are too large, or that the real one lacks, and can choose the wrong order."], "structure": {"cell": {"a": 5.919, "b": 3.605, "c": 6.491, "beta": 90.32}, "sites": [["Ti", "1a", 0, 0, 0], ["V", "1h", 0.5, 0.5, 0.5], ["Mn", "1d", 0.5, 0, 0], ["Mn", "1f", 0, 0.5, 0.5], ["As", "2m", 0.2514, 0, 0.6687], ["As", "2n", 0.2543, 0.5, 0.1724]], "relaxed_in": "r²SCAN", "starting_structure": "a calculated one from the Materials Project"}, "values": {"plasma_frequency_eV": 3.28, "rms_fermi_velocity_1e5_m_per_s": 3.9, "resistivity_times_mean_free_path_1e-16_ohm_m2": 19.4, "lowest_plasma_frequency_eV": 2.9, "highest_plasma_frequency_eV": 3.58, "resistivity_times_mean_free_path_along_best_axis_1e-16_ohm_m2": 16.3, "resistivity_times_mean_free_path_along_worst_axis_1e-16_ohm_m2": 24.2, "spin_polarisation_of_current_percent": -23}, "ground_state": {"method": "r²SCAN", "program": "dft", "energy_above_hull_meV_per_atom": 25, "magnetic_order": "ferromagnetic"}, "notes_on_the_results": {"notes": ["The plasma frequency is 3.58 eV at 20° from a, 3.31 at 20° from the normal to the ab plane and 2.90 along b, with a root mean square of 3.28.", "The resistivity times λ is 16.3 × 10⁻¹⁶ Ω m² at 23° from [10−1], 19.2 at 18° from [101] and 24.2 along b, with a harmonic mean of 19.4.", "The mean plasma frequency is 2.03 eV for the majority spin and 2.57 eV for the minority spin, which add in squares. In these sums the two spins have 0.28 and 0.18 states per eV and atom, with root-mean-square velocities of 3.09 and 4.90 × 10⁵ m/s. With one relaxation time, the current's spin polarisation is 23%, in favour of the minority spin."]}, "run_times": {"this_property": ["r²SCAN single point with band energies, 3 runs (8 atoms, 600 k-points, spin-polarised): from 23 s (bands at 392 k-points) to 30 s (bands at 320 k-points) on 16 vCPUs (AMD EPYC), summing to 77 s.", "BoltzTraP2, band interpolation and Boltzmann transport, 2 runs (8 atoms, 10 bands): 4 s (154 irreducible k-points) and 4 s (392 irreducible k-points) on 4 vCPUs (Intel Xeon).", "Together these used 21 vCPU-minutes."]}}